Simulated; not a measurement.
{"material": "In(101) on TiO₂(001) (anatase structure)", "family": "metal films on oxides and halides", "design": {"metal": "In(101)", "substrate": "anatase(001)"}, "interface": "In(101) on TiO₂(001) (anatase structure)", "metal_structure": "body-centred tetragonal", "model": "A clean film on a clean face, at 0 K. It is strained to a common cell with at least six of its atoms to a layer, and never to a smaller one or a multiple of that, even where the two lattices match, so it usually meets the face at many different sites. The work of adhesion is the work to part them, or twice the metal's surface energy if that is less. The contact angle follows from it by the Young–Dupré equation.", "method": "r²SCAN+rVV10 with PAW at 450 eV, in the DFT code. The learned potential PET-MAD searched for the face's reconstruction and the film's placing, and DFT relaxed the lowest that it found, with the ceramic's lower half held and the film's outer layers rigid. There is no dipole correction. Each material's crystal and surface energy, and an insulator's band edges, were calculated once beforehand, and aren't among this design's timed runs.", "check_against_measurements": {"summary": "The work of adhesion was compared with published wetting, mostly read at second hand (Harding 1970, Ogino 1973, Li 1992, Gladkikh 2015, and others). Nearly all is of liquid drops, whose works were divided by 0.78, the median ratio of the liquids' measured tensions to the calculated surface energies. On 46 pairs, changes were 0.73 J/m² off, against 0.84 for predicting none, but changes of substrate alone were no better than predicting none, and Fe, Co and Ni on silica came out about 1 J/m² too low. So the least change is supported only for a change of metal. A single contact angle, fitted to all pairs, does better, at 0.60. Pairs that reacted in the laboratory were left out, though some are allowed here, such as Ti on MgO. The angle was not scored, and the height and the barrier are unchecked. Three pairs that were found later, on Y₂O₃ and BaTiO₃, were missed by 0.4 to 0.6 J/m², and leave those figures nearly as they are. Only 16 of the listed crystals were compared, so the rest are unchecked, as are films of Sb, Bi and compounds.", "properties": {"work of adhesion": {"bar": "missed, with an error in a change of 0.73 J/m² where at most 0.45 was allowed, and 73% of signs right where 80% were needed", "least_change_taken_as_resolved": "0.8 J/m²"}}, "failed": {"a work of adhesion's change between two substrates": "an error in a change of 0.68 J/m², against a bar of 0.45 and 0.60 for predicting no change"}}, "warnings": ["A barrier below about 1 eV may be no barrier at all, since r²SCAN's Fermi level stops near its own conduction edge, which lies up to 0.8 eV below HSE06's.", "There is no Hubbard U, and no spin unless the metal is a magnet, so electrons that pass to the oxide's cations are poorly described."], "caution": "Some of these results are doubtful; see the notes after them.", "work_of_adhesion_J_per_m2": 0.67, "work_to_part_J_per_m2": 0.67, "work_to_part_before_sides_relax_J_per_m2": 1.04, "work_to_part_by_PET_MAD_J_per_m2": 0.49, "contact_angle_degrees": 72, "metal_surface_energy_J_per_m2": 0.52, "ceramic_surface_energy_mean_of_both_faces_J_per_m2": 1.35, "first_layer_above_highest_ceramic_atom_angstrom": 1.63, "first_layer_to_nearest_ceramic_atom": {"In–O": {"least_angstrom": 2.23, "mean_angstrom": 2.85}, "In–Ti": {"least_angstrom": 3.11, "mean_angstrom": 3.55}}, "in_the_top_angstrom_of_a_cell_of_the_bare_face": "2 O and 1 Ti", "area_angstrom2": 99.8, "film_principal_strains": [0.0073, -0.0519], "angle_as_laid_between_film_shortest_in_plane_bond_and_face_shortest_repeat_degrees": 6.3, "k_mesh": [3, 2, 1], "electron_barrier_with_HSE06_edges_eV": -0.01, "ceramic_HSE06_gap_on_its_mesh_eV": 3.67, "barrier_range_over_the_middle_atoms_eV": 0.69, "barrier_definition": "The bulk's HSE06 conduction edge, lined up on the electrostatic potential at the slab's middle atoms, less the slab's r²SCAN+rVV10 Fermi level. The range is the span of those atoms' line-ups. That span is between single sites of a thin, relaxed slab, and isn't the mean's error. In 173 test designs the innermost atoms alone moved the mean by at most about 0.25 eV.", "bulk_HSE06_and_r2SCAN_edges_seconds_on_16_CPUs": 140, "structure_relaxed_by_PET_MAD": {"cell_angstrom": [[3.776, 7.551, 0.0], [-11.327, 3.776, 0.0], [0.0, 0.0, 30.177]], "elements": ["O", "O", "O", "O", "O", "O", "O", "Ti", "Ti", "Ti", "Ti", "Ti", "Ti", "Ti", "O", "O", "O", "O", "O", "O", "O", "O", "O", "O", "O", "O", "O", "O", "Ti", "Ti", "Ti", "Ti", "Ti", "Ti", "Ti", "O", "O", "O", "O", "O", "O", "O", "O", "O", "O", "O", "O", "O", "O", "Ti", "Ti", "Ti", "Ti", "Ti", "Ti", "Ti", "O", "O", "O", "O", "O", "O", "O", "O", "O", "O", "O", "O", "O", "O", "Ti", "Ti", "Ti", "Ti", "Ti", "Ti", "Ti", "O", "O", "O", "O", "O", "O", "O", "In", "In", "In", "In", "In", "In", "In", "In", "In", "In", "In", "In", "In", "In", "In", "In", "In", "In", "In", "In", "In", "In", "In", "In", "In", "In", "In", "In", "In", "In", "In", "In", "In", "In", "In", "In", "In", "In", "In", "In", "In", "In", "In", "In"], "positions_angstrom": [[-7.55, 5.462, 5.5], [-7.55, 9.238, 5.5], [-3.775, 5.462, 5.5], [-3.775, 9.238, 5.5], [0.001, 1.686, 5.5], [0.001, 5.462, 5.5], [-3.775, 1.686, 5.5], [-7.551, 3.813, 6.056], [-7.551, 7.588, 6.056], [-3.775, 3.813, 6.056], [-3.775, 7.588, 6.056], [0.001, 0.037, 6.056], [0.001, 3.813, 6.056], [0.001, 7.588, 6.056], [-5.663, 3.582, 6.418], [-5.663, 7.357, 6.418], [-1.887, 3.582, 6.418], [-1.887, 7.357, 6.418], [-9.439, 3.582, 6.418], [-9.439, 7.357, 6.418], [1.888, 7.357, 6.418], [-7.551, 3.867, 7.98], [-7.551, 7.643, 7.98], [-3.775, 3.867, 7.98], [-3.775, 7.643, 7.98], [0.0, 0.092, 7.98], [0.0, 3.867, 7.98], [0.0, 7.643, 7.98], [-5.662, 3.743, 8.373], [-5.662, 7.518, 8.373], [-1.887, 3.743, 8.373], [-1.887, 7.518, 8.373], [-9.438, 3.743, 8.373], [-9.438, 7.518, 8.373], [1.889, 7.518, 8.373], [-5.664, 5.664, 8.784], [-5.664, 9.439, 8.784], [-1.888, 5.664, 8.784], [-5.664, 1.888, 8.784], [-9.439, 5.664, 8.784], [1.888, 5.664, 8.784], [-1.888, 1.888, 8.784], [-5.742, 3.763, 10.39], [-5.633, 7.542, 10.382], [-1.868, 3.757, 10.384], [-1.902, 7.525, 10.385], [-9.348, 3.787, 10.394], [1.869, 3.789, 10.387], [1.881, 7.562, 10.374], [-5.714, 5.635, 10.736], [-5.605, 9.414, 10.735], [-1.895, 5.641, 10.745], [-1.936, 9.416, 10.745], [-9.383, 5.638, 10.744], [1.888, 5.646, 10.727], [-1.864, 1.867, 10.752], [-7.552, 5.86, 11.163], [-7.538, 9.55, 11.124], [-3.814, 5.574, 11.175], [-3.764, 9.359, 11.145], [0.05, 1.91, 11.216], [-0.009, 5.679, 11.166], [-3.77, 1.89, 11.177], [-5.747, 5.542, 12.784], [-5.637, 9.369, 12.708], [-1.906, 5.558, 12.744], [-1.914, 9.272, 12.744], [-9.343, 5.646, 12.831], [1.894, 5.751, 12.733], [-1.857, 1.798, 12.777], [-7.545, 6.156, 13.134], [-7.542, 9.645, 13.009], [-3.822, 5.418, 13.052], [-3.788, 8.938, 13.159], [0.031, 1.967, 13.096], [-0.009, 5.656, 13.073], [-3.786, 1.778, 13.047], [-7.627, 2.447, 14.584], [-7.548, 7.83, 13.654], [-3.806, 3.614, 13.669], [-3.811, 7.197, 13.753], [-7.384, 11.374, 13.691], [0.024, 3.778, 13.612], [-0.041, 7.509, 13.665], [-0.562, 7.411, 15.94], [-0.018, 11.266, 16.029], [-2.59, 9.711, 16.421], [0.066, 14.331, 16.294], [-2.911, 12.882, 16.064], [-5.723, 11.088, 15.446], [-2.641, 15.932, 16.583], [-5.876, 13.896, 16.567], [-9.149, 12.728, 16.529], [-9.239, 9.557, 16.438], [3.032, 11.869, 15.955], [1.537, 13.716, 19.119], [-1.867, 9.301, 19.356], [-4.914, 7.912, 19.349], [-1.557, 12.399, 19.048], [-4.654, 10.91, 18.706], [-7.773, 9.551, 19.27], [-4.267, 13.965, 19.224], [-7.372, 12.615, 19.179], [-10.568, 11.307, 19.144], [-7.105, 15.763, 19.175], [1.148, 10.65, 19.161], [3.756, 13.614, 21.978], [0.323, 9.152, 21.978], [-2.766, 7.779, 21.978], [0.666, 12.242, 21.978], [-2.423, 10.869, 21.978], [-5.512, 9.496, 21.978], [-2.079, 13.958, 21.978], [-5.169, 12.585, 21.978], [-8.258, 11.212, 21.978], [-4.825, 15.674, 21.978], [-7.914, 14.301, 21.978], [-1.01, 7.676, 24.677], [-0.667, 10.765, 24.677], [-3.756, 9.392, 24.677], [-0.323, 13.854, 24.677], [-3.412, 12.482, 24.677], [-6.502, 11.109, 24.677], [-3.069, 15.571, 24.677], [-6.158, 14.198, 24.677], [-9.248, 12.825, 24.677], [-9.591, 9.736, 24.677], [2.423, 12.138, 24.677]]}, "structure_relaxed_by_DFT": {"cell_angstrom": [[3.776, 7.551, 0.0], [-11.327, 3.776, 0.0], [0.0, 0.0, 30.177]], "elements": ["O", "O", "O", "O", "O", "O", "O", "Ti", "Ti", "Ti", "Ti", "Ti", "Ti", "Ti", "O", "O", "O", "O", "O", "O", "O", "O", "O", "O", "O", "O", "O", "O", "Ti", "Ti", "Ti", "Ti", "Ti", "Ti", "Ti", "O", "O", "O", "O", "O", "O", "O", "O", "O", "O", "O", "O", "O", "O", "Ti", "Ti", "Ti", "Ti", "Ti", "Ti", "Ti", "O", "O", "O", "O", "O", "O", "O", "O", "O", "O", "O", "O", "O", "O", "Ti", "Ti", "Ti", "Ti", "Ti", "Ti", "Ti", "O", "O", "O", "O", "O", "O", "O", "In", "In", "In", "In", "In", "In", "In", "In", "In", "In", "In", "In", "In", "In", "In", "In", "In", "In", "In", "In", "In", "In", "In", "In", "In", "In", "In", "In", "In", "In", "In", "In", "In", "In", "In", "In", "In", "In", "In", "In", "In", "In", "In", "In"], "positions_angstrom": [[-7.55, 5.462, 5.5], [-7.55, 9.238, 5.5], [-3.775, 5.462, 5.5], [-3.775, 9.238, 5.5], [0.001, 1.686, 5.5], [0.001, 5.462, 5.5], [-3.775, 1.686, 5.5], [-7.551, 3.813, 6.056], [-7.551, 7.588, 6.056], [-3.775, 3.813, 6.056], [-3.775, 7.588, 6.056], [0.001, 0.037, 6.056], [0.001, 3.813, 6.056], [0.001, 7.588, 6.056], [-5.663, 3.582, 6.418], [-5.663, 7.357, 6.418], [-1.887, 3.582, 6.418], [-1.887, 7.357, 6.418], [-9.439, 3.582, 6.418], [-9.439, 7.357, 6.418], [1.888, 7.357, 6.418], [-7.551, 3.867, 7.98], [-7.551, 7.643, 7.98], [-3.775, 3.867, 7.98], [-3.775, 7.643, 7.98], [0.0, 0.092, 7.98], [0.0, 3.867, 7.98], [0.0, 7.643, 7.98], [-5.662, 3.743, 8.373], [-5.662, 7.518, 8.373], [-1.887, 3.743, 8.373], [-1.887, 7.518, 8.373], [-9.438, 3.743, 8.373], [-9.438, 7.518, 8.373], [1.889, 7.518, 8.373], [-5.664, 5.664, 8.784], [-5.664, 9.439, 8.784], [-1.888, 5.664, 8.784], [-5.664, 1.888, 8.784], [-9.439, 5.664, 8.784], [1.888, 5.664, 8.784], [-1.888, 1.888, 8.784], [-5.717, 3.759, 10.372], [-5.653, 7.539, 10.366], [-1.866, 3.758, 10.365], [-1.887, 7.525, 10.366], [-9.362, 3.781, 10.372], [1.901, 3.781, 10.37], [1.888, 7.556, 10.359], [-5.706, 5.653, 10.748], [-5.6, 9.439, 10.748], [-1.889, 5.655, 10.755], [-1.926, 9.431, 10.759], [-9.381, 5.661, 10.756], [1.904, 5.67, 10.74], [-1.864, 1.886, 10.764], [-7.546, 5.769, 11.177], [-7.532, 9.529, 11.152], [-3.801, 5.581, 11.185], [-3.761, 9.347, 11.164], [0.044, 1.893, 11.222], [0.005, 5.654, 11.172], [-3.767, 1.88, 11.189], [-5.716, 5.6, 12.781], [-5.634, 9.391, 12.72], [-1.896, 5.571, 12.744], [-1.903, 9.284, 12.757], [-9.354, 5.702, 12.825], [1.905, 5.752, 12.744], [-1.864, 1.839, 12.776], [-7.534, 6.163, 13.134], [-7.523, 9.651, 13.031], [-3.801, 5.442, 13.058], [-3.78, 8.948, 13.161], [0.034, 1.96, 13.099], [0.014, 5.65, 13.064], [-3.783, 1.781, 13.059], [-7.647, 2.456, 14.575], [-7.541, 7.839, 13.692], [-3.802, 3.642, 13.666], [-3.787, 7.212, 13.789], [-7.403, 11.413, 13.676], [0.024, 3.798, 13.65], [-0.018, 7.5, 13.657], [-0.456, 7.508, 15.935], [-0.006, 11.216, 16.033], [-2.594, 9.676, 16.369], [0.094, 14.308, 16.328], [-2.963, 12.739, 15.983], [-5.771, 11.007, 15.523], [-2.733, 15.745, 16.419], [-5.846, 13.933, 16.533], [-8.994, 12.707, 16.565], [-9.223, 9.584, 16.601], [3.029, 11.917, 15.917], [1.713, 13.712, 19.084], [-1.694, 9.286, 19.28], [-4.748, 7.965, 19.19], [-1.357, 12.394, 19.074], [-4.402, 10.989, 18.675], [-7.507, 9.553, 19.219], [-4.044, 14.004, 19.142], [-7.106, 12.554, 19.169], [-10.432, 11.272, 19.14], [-6.928, 15.694, 19.189], [1.349, 10.613, 19.126], [3.616, 13.587, 21.766], [0.183, 9.125, 21.766], [-2.906, 7.752, 21.766], [0.527, 12.214, 21.766], [-2.563, 10.841, 21.766], [-5.652, 9.468, 21.766], [-2.219, 13.93, 21.766], [-5.308, 12.557, 21.766], [-8.398, 11.184, 21.766], [-4.965, 15.646, 21.766], [-8.054, 14.274, 21.766], [-1.15, 7.649, 24.465], [-0.806, 10.738, 24.465], [-3.896, 9.365, 24.465], [-0.463, 13.827, 24.465], [-3.552, 12.454, 24.465], [-6.642, 11.081, 24.465], [-3.209, 15.543, 24.465], [-6.298, 14.17, 24.465], [-9.388, 12.797, 24.465], [-9.731, 9.708, 24.465], [2.283, 12.111, 24.465]]}, "notes_on_the_results": {"known_limit": "The size of a negative barrier is unsure. Such a value says only that this method finds no barrier, with r²SCAN+rVV10's Fermi level above even HSE06's bulk conduction edge. Electrons can then enter the ceramic and bend its bands over 1 to 3 nm, so the value depends on the depth at which it's read, which here is the middle of a thin slab. On TiO₂ and titanates, and less so on NaTaO₃ and WO₃, a negative value may come more from the line-up than from bending, as it depends on which atoms place the edge. Which atoms place the edge correctly wasn't established."}, "run_times": ["search of a film's placings with PET-MAD (128 atoms): 184 s on 16 vCPUs (AMD EPYC).", "r²SCAN+rVV10 relaxation of a slab, 5 runs (44 to 128 atoms): 31 to 273 s each on 16 vCPUs (AMD EPYC).", "r²SCAN+rVV10 levels of a slab (128 atoms): 139 s on 16 vCPUs (Intel Xeon)."]}